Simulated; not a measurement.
{"formula": "Na2ZnCl4", "space_group": "Pnma", "property": "dielectric response", "method": {"name": "r²SCAN perturbation theory, at 0 K", "program": "our DFT code", "known_error": "In our tests against measurements, in r²SCAN, electronic permittivities of main-group and closed-shell compounds were typically 4% too high (65 crystals), and static ones under 20 were 4% off (85, mostly measured at room temperature)."}, "notes": ["The indices and the reflectance, at normal incidence, hold well below the gap and above the vibrations, and the polarisability is by Clausius and Mossotti's relation. A single permittivity is a mean over directions, and the single index and the reflectance follow from the mean electronic permittivity. The principal indices are listed lowest first, and the birefringence is their spread.", "Tensors have x along a and y in the plane of a and b, and a Born tensor is that of the atom at its site's listed position, with a row for each direction of the field. An element's sites are numbered in the structure's order.", "The listed frequencies are harmonic, at Γ and transverse, with each degenerate set given once. Stability away from Γ wasn't calculated.", "The remaining notes are on the crystal's structure and ground state.", "The gap of a halide in r²SCAN is typically 25 to 35% too narrow, by our tests."], "caution": "The crystal's structure or ground state is in some doubt; see the notes after the results.", "structure": {"cell": {"a": 13.672, "b": 8.025, "c": 6.385}, "sites": [["Na", "4a", 0, 0, 0], ["Na", "4c", 0.23, 0.25, 0.4912], ["Zn", "4c", 0.4085, 0.25, 0.9116], ["Cl", "4c", 0.0623, 0.25, 0.7322], ["Cl", "4c", 0.4085, 0.25, 0.2626], ["Cl", "8d", 0.1656, 0.5255, 0.2595]], "relaxed_in": "r²SCAN", "starting_structure": "a calculated one from the Materials Project"}, "values": {"static_permittivity": 4.73, "electronic_permittivity": 2.47, "ionic_permittivity": 2.25, "refractive_index": 1.57, "principal_refractive_indices": [1.56, 1.564, 1.593], "birefringence": 0.033, "reflectance_below_the_gap": 0.05, "electronic_polarisability_Å3_per_formula_unit": 13.8, "static_permittivity_tensor": [[4.66, 0, 0], [0, 4.74, 0], [0, 0, 4.78]], "electronic_permittivity_tensor": [[2.43, 0, 0], [0, 2.45, 0], [0, 0, 2.54]], "born_charges_e": [{"site": "Na1", "mean": 1.07, "tensor": [[0.94, -0.17, 0.05], [-0.14, 1.09, -0.09], [-0.02, 0.02, 1.19]]}, {"site": "Na2", "mean": 1.14, "tensor": [[1.24, 0, 0.04], [0, 1.12, 0], [-0.03, 0, 1.06]]}, {"site": "Zn", "mean": 1.82, "tensor": [[1.68, 0, 0.01], [0, 1.77, 0], [0.01, 0, 2.0]]}, {"site": "Cl1", "mean": -1.0, "tensor": [[-1.31, 0, -0.12], [0, -0.78, 0], [-0.07, 0, -0.91]]}, {"site": "Cl2", "mean": -1.01, "tensor": [[-0.74, 0, 0], [0, -0.75, 0], [0, 0, -1.53]]}, {"site": "Cl3", "mean": -1.01, "tensor": [[-0.91, 0.21, 0.08], [0.24, -1.23, -0.11], [0.06, -0.07, -0.9]]}], "infrared_active_frequencies_cm-1": [43, 55, 60, 81, 82, 88, 90, 93, 102, 107, 115, 122, 136, 142, 150, 163, 163, 166, 167, 169, 172, 175, 178, 185, 188, 194, 207, 212, 266, 272, 280, 281, 296, 304, 307], "permittivity_that_each_adds": [0.01, 0.02, 0.0, 0.04, 0.0, 0.02, 0.0, 0.0, 0.0, 0.0, 0.07, 0.03, 0.02, 0.21, 0.01, 0.27, 0.02, 0.01, 0.29, 0.22, 0.17, 0.11, 0.05, 0.06, 0.02, 0.16, 0.02, 0.07, 0.14, 0.11, 0.0, 0.01, 0.0, 0.1, 0.0], "other_optical_frequencies_cm-1": [34, 46, 49, 54, 58, 59, 62, 71, 79, 79, 89, 100, 100, 101, 106, 106, 107, 110, 113, 122, 123, 127, 130, 138, 149, 155, 156, 159, 165, 166, 167, 167, 170, 173, 183, 193, 201, 261, 263, 265, 274, 276, 279, 282, 303, 306], "highest_polar_longitudinal_frequency_cm-1": 329}, "ground_state": {"method": "r²SCAN", "program": "our DFT code", "energy_above_hull_meV_per_atom": 0, "magnetic_order": "none"}, "notes_on_the_results": {"notes": ["Of the 2.25 that the ions add to the mean permittivity, 0.29 comes from the vibration at 167 cm⁻¹ (kinetic energy 50% Cl and 50% Na), 0.27 from that at 163 cm⁻¹ (77% Na and 22% Cl) and 0.22 from that at 169 cm⁻¹ (82% Na and 15% Cl). The lowest vibration that adds 0.1 or more is at 142 cm⁻¹ (71% Cl and 24% Na), and adds 0.21. The polar vibrations' mean frequency, weighted by what each adds and taken over inverse squares, is 173 cm⁻¹. That leaves out those under 115 cm⁻¹, which together add only 0.10.", "The lowest optical vibration's kinetic energy is 56% Cl, 26% Zn and 17% Na, and the highest one's 63% Cl and 36% Zn.", "The structure's symmetry forbids piezoelectricity.", "The remaining notes are on the crystal's structure and ground state.", "Only estimates put some other structures of this formula higher, so one may still be lower. They rest partly on a stored DFT result in ABINIT's r²SCAN, shifted by a fit to the scale of our DFT code's r²SCAN, and partly on structures that a learned potential relaxed, and DFT didn't."]}, "run_times": {"this_property": ["Our DFT code, r²SCAN DFPT Γ-point phonons, permittivity and Born charges with their ground state (28 atoms, 18 k-points, further k-points of its own for the field's response): 78 s on 16 vCPUs (AMD EPYC)."]}}